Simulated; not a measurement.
{"formula": "CaNb2O4", "space_group": "Pbcm", "property": "phonon spectrum", "method": {"name": "harmonic phonons by finite displacements in r²SCAN", "program": "The DFT code for the forces and phonopy 4.13 for the interpolation, with our own scripts for the force constants and sums", "known_error": "In our tests of r²SCAN on insulators without moments, the highest optical frequency at Γ, without any longitudinal shift, was typically 1.3% from the measured one (91 crystals) and the entropy at 298 K 1.2% (62), with nine in ten within about 6 and 4%, but one soft polar mode was 30% too low."}, "notes": ["The force constants are from frozen waves at 10 distinct wavevectors, on a superlattice that is at least 15 Å across.", "The LO–TO splitting is from Born charges and ε∞ found by perturbation theory with r²SCAN.", "The optical frequencies at Γ are without the shift of the longitudinal modes.", "The sums over the modes are given whether or not the crystal survives to each temperature, and leave out anharmonicity and thermal expansion.", "An instability between the calculated wavevectors could be missed, as could a weak one to a uniform strain.", "The Debye temperature is that of a Debye spectrum with the same mean frequency, and can lie far from the usual one, which rests on the sound waves.", "The dispersion's lines are in the reciprocal axes of the conventional cell, and run from Γ up to the wave that doubles the primitive cell. A point with * is interpolated, which is least sure for the lowest branches, and can make a real mode imaginary. At ζ = 0 the longitudinal modes have their shift for that direction.", "Wavevectors q are in the reciprocal axes of the conventional cell.", "The remaining notes are on the crystal's structure and ground state.", "The gap in r²SCAN is typically 20 to 30% too narrow, by our tests."], "structure": {"cell": {"a": 5.058, "b": 11.898, "c": 5.844}, "sites": [["Ca", "4d", 0.1915, 0.0037, 0.25], ["Nb", "4c", 0.3439, 0.25, 0], ["Nb", "4d", 0.1597, 0.7464, 0.25], ["O", "4d", 0.4861, 0.8565, 0.25], ["O", "4d", 0.4941, 0.6402, 0.25], ["O", "8e", 0.0074, 0.1379, 0.5043]], "relaxed_in": "r²SCAN", "starting_structure": "a measured one from the Crystallography Open Database"}, "values": {"has_imaginary_modes": false, "highest_frequency_cm-1": 716, "optical_frequencies_at_gamma_cm-1": [48, 66, 139, 145, 148, 168, 187, 202, 207, 209, 219, 223, 232, 245, 248, 251, 253, 255, 263, 270, 275, 276, 279, 285, 296, 317, 334, 337, 338, 350, 354, 363, 363, 409, 412, 414, 420, 420, 423, 426, 429, 440, 441, 442, 446, 448, 451, 456, 459, 461, 461, 461, 462, 464, 468, 470, 471, 471, 482, 484, 485, 486, 490, 492, 494, 495, 500, 501, 520, 524, 524, 532, 541, 554, 560, 562, 592, 636, 654, 671, 708], "highest_longitudinal_frequency_at_gamma_cm-1": 716, "frequencies_at_zone_boundary_cm-1": {"q = (0, 1/2, 0)": [33, 33, 44, 44, 97, 97, 144, 144, 178, 178, 208, 208, 209, 209, 230, 230, 245, 245, 254, 254, 257, 257, 276, 276, 280, 280, 287, 287, 336, 336, 350, 350, 359, 359, 369, 369, 410, 410, 417, 417, 421, 421, 428, 428, 441, 441, 444, 444, 450, 450, 460, 460, 461, 461, 463, 463, 467, 467, 470, 470, 478, 478, 484, 484, 485, 485, 490, 490, 498, 498, 516, 516, 521, 521, 539, 539, 549, 549, 583, 583, 662, 662, 713, 713], "q = (0, 0, 1/2)": [100, 100, 123, 123, 149, 149, 157, 157, 173, 173, 205, 205, 207, 207, 217, 217, 223, 223, 232, 232, 261, 261, 264, 264, 290, 290, 302, 302, 309, 309, 310, 310, 346, 346, 349, 349, 416, 416, 421, 421, 437, 437, 440, 440, 440, 440, 443, 443, 450, 450, 454, 454, 455, 455, 467, 467, 470, 470, 477, 477, 483, 483, 488, 488, 488, 488, 494, 494, 502, 502, 504, 504, 506, 506, 533, 533, 572, 572, 586, 586, 623, 623, 642, 642], "q = (0, 1/2, 1/2)": [117, 117, 117, 117, 145, 145, 145, 145, 191, 191, 191, 191, 210, 210, 210, 210, 229, 229, 229, 229, 262, 262, 262, 262, 298, 298, 298, 298, 309, 309, 309, 309, 347, 347, 347, 347, 419, 419, 419, 419, 439, 439, 439, 439, 441, 441, 441, 441, 453, 453, 453, 453, 459, 459, 459, 459, 472, 472, 472, 472, 486, 486, 486, 486, 492, 492, 492, 492, 503, 503, 503, 503, 521, 521, 521, 521, 577, 577, 577, 577, 634, 634, 634, 634], "q = (1/2, 0, 0)": [126, 133, 135, 137, 153, 155, 159, 160, 177, 194, 196, 200, 213, 214, 219, 226, 230, 240, 242, 242, 251, 254, 255, 261, 261, 263, 264, 267, 285, 293, 295, 321, 355, 358, 368, 370, 410, 410, 411, 412, 419, 422, 439, 441, 443, 444, 444, 444, 444, 445, 446, 452, 463, 463, 466, 467, 468, 468, 477, 478, 482, 484, 485, 485, 500, 505, 506, 509, 511, 512, 516, 526, 533, 542, 545, 548, 577, 582, 582, 591, 600, 619, 623, 630], "q = (1/2, 1/2, 0)": [133, 133, 137, 137, 145, 145, 159, 159, 188, 188, 206, 206, 213, 213, 214, 214, 242, 242, 246, 246, 249, 249, 254, 254, 256, 256, 265, 265, 291, 291, 310, 310, 356, 356, 369, 369, 410, 410, 411, 411, 420, 420, 441, 441, 443, 443, 443, 443, 444, 444, 450, 450, 463, 463, 466, 466, 466, 466, 480, 480, 483, 483, 486, 486, 502, 502, 505, 505, 512, 512, 526, 526, 534, 534, 545, 545, 579, 579, 587, 587, 611, 611, 627, 627], "q = (1/2, 0, 1/2)": [137, 137, 148, 148, 175, 175, 181, 181, 184, 184, 194, 194, 213, 213, 217, 217, 222, 222, 225, 225, 251, 251, 256, 256, 279, 279, 282, 282, 310, 310, 311, 311, 320, 320, 325, 325, 410, 410, 413, 413, 433, 433, 435, 435, 447, 447, 450, 450, 454, 454, 457, 457, 470, 470, 471, 471, 476, 476, 476, 476, 483, 483, 484, 484, 493, 493, 496, 496, 514, 514, 519, 519, 552, 552, 556, 556, 558, 558, 574, 574, 598, 598, 610, 610], "q = (1/2, 1/2, 1/2)": [142, 142, 142, 142, 169, 169, 169, 169, 202, 202, 202, 202, 216, 216, 216, 216, 226, 226, 226, 226, 243, 243, 243, 243, 284, 284, 284, 284, 310, 310, 310, 310, 323, 323, 323, 323, 412, 412, 412, 412, 434, 434, 434, 434, 449, 449, 449, 449, 456, 456, 456, 456, 471, 471, 471, 471, 475, 475, 475, 475, 484, 484, 484, 484, 493, 493, 493, 493, 517, 517, 517, 517, 553, 553, 553, 553, 566, 566, 566, 566, 605, 605, 605, 605]}, "dispersion_cm-1": {"(ζ, 0, 0)": {"ζ = 0": [0, 0, 0, 48, 66, 139, 145, 148, 168, 191, 202, 207, 209, 219, 223, 232, 245, 248, 251, 253, 255, 263, 270, 275, 276, 279, 285, 296, 317, 334, 337, 338, 350, 354, 363, 363, 409, 412, 414, 419, 420, 423, 426, 429, 441, 441, 442, 448, 451, 455, 456, 459, 461, 461, 462, 464, 468, 470, 471, 471, 476, 482, 484, 485, 486, 490, 494, 495, 501, 501, 517, 520, 524, 524, 532, 542, 554, 562, 570, 592, 636, 654, 671, 708], "ζ = 1/4*": [61, 78, 97, 124, 132, 144, 148, 152, 188, 192, 199, 206, 208, 213, 220, 225, 226, 229, 242, 243, 258, 258, 258, 262, 264, 273, 275, 289, 309, 312, 336, 343, 344, 348, 359, 361, 410, 411, 417, 419, 423, 426, 426, 434, 442, 442, 444, 446, 447, 450, 451, 456, 464, 464, 464, 468, 469, 471, 473, 477, 479, 481, 485, 491, 492, 495, 504, 504, 506, 508, 516, 526, 529, 533, 536, 546, 549, 568, 584, 598, 609, 619, 640, 678], "ζ = 1/2": [126, 133, 135, 137, 153, 155, 159, 160, 177, 194, 196, 200, 213, 214, 219, 226, 230, 240, 242, 242, 251, 254, 255, 261, 261, 263, 264, 267, 285, 293, 295, 321, 355, 358, 368, 370, 410, 410, 411, 412, 419, 422, 439, 441, 443, 444, 444, 444, 444, 445, 446, 452, 463, 463, 466, 467, 468, 468, 477, 478, 482, 484, 485, 485, 500, 505, 506, 509, 511, 512, 516, 526, 533, 542, 545, 548, 577, 582, 582, 591, 600, 619, 623, 630]}, "(0, ζ, 0)": {"ζ = 0": [0, 0, 0, 48, 66, 139, 145, 148, 168, 187, 202, 207, 209, 219, 223, 232, 245, 248, 251, 253, 256, 263, 270, 275, 276, 279, 285, 296, 334, 337, 338, 349, 354, 363, 363, 383, 409, 412, 414, 420, 420, 423, 426, 429, 441, 441, 442, 446, 448, 451, 459, 461, 461, 461, 462, 462, 464, 468, 470, 471, 471, 482, 484, 485, 486, 491, 492, 494, 495, 501, 501, 520, 524, 524, 532, 541, 554, 560, 562, 592, 654, 671, 708, 716], "ζ = 1/4*": [17, 23, 44, 51, 60, 131, 140, 147, 171, 185, 204, 207, 209, 217, 221, 239, 241, 245, 249, 256, 257, 260, 275, 275, 276, 279, 285, 294, 335, 337, 345, 350, 353, 363, 364, 379, 410, 411, 415, 419, 421, 422, 427, 429, 441, 441, 443, 445, 449, 451, 460, 460, 461, 462, 462, 464, 464, 469, 469, 471, 472, 482, 485, 485, 486, 486, 490, 492, 497, 500, 508, 520, 522, 523, 534, 543, 550, 552, 572, 590, 656, 668, 710, 715], "ζ = 1/2": [33, 33, 44, 44, 97, 97, 144, 144, 178, 178, 208, 208, 209, 209, 230, 230, 245, 245, 254, 254, 257, 257, 276, 276, 280, 280, 287, 287, 336, 336, 350, 350, 359, 359, 369, 369, 410, 410, 417, 417, 421, 421, 428, 428, 441, 441, 444, 444, 450, 450, 460, 460, 461, 461, 463, 463, 467, 467, 470, 470, 478, 478, 484, 484, 485, 485, 490, 490, 498, 498, 516, 516, 521, 521, 539, 539, 549, 549, 583, 583, 662, 662, 713, 713]}, "(0, 0, ζ)": {"ζ = 0": [0, 0, 0, 48, 66, 139, 145, 156, 168, 187, 202, 207, 209, 219, 223, 232, 245, 248, 251, 253, 255, 263, 270, 275, 276, 279, 285, 296, 317, 334, 337, 338, 350, 354, 363, 363, 409, 412, 414, 419, 420, 423, 426, 429, 441, 442, 446, 447, 448, 451, 456, 459, 461, 461, 461, 464, 466, 470, 470, 471, 482, 484, 485, 486, 490, 492, 494, 495, 501, 501, 517, 520, 524, 524, 532, 541, 554, 560, 562, 592, 636, 654, 671, 708], "ζ = 1/4*": [38, 70, 99, 114, 128, 130, 162, 164, 166, 171, 178, 196, 208, 209, 217, 221, 234, 236, 253, 255, 257, 261, 269, 271, 273, 297, 302, 307, 309, 312, 324, 324, 342, 343, 356, 359, 414, 418, 419, 419, 424, 424, 430, 433, 442, 446, 447, 447, 451, 452, 453, 455, 461, 462, 462, 464, 469, 471, 476, 477, 480, 481, 483, 483, 486, 489, 492, 501, 505, 508, 510, 513, 516, 527, 527, 545, 546, 566, 583, 602, 615, 622, 644, 684], "ζ = 1/2": [100, 100, 123, 123, 149, 149, 157, 157, 173, 173, 205, 205, 207, 207, 217, 217, 223, 223, 232, 232, 261, 261, 264, 264, 290, 290, 302, 302, 309, 309, 310, 310, 346, 346, 349, 349, 416, 416, 421, 421, 437, 437, 440, 440, 440, 440, 443, 443, 450, 450, 454, 454, 455, 455, 467, 467, 470, 470, 477, 477, 483, 483, 488, 488, 488, 488, 494, 494, 502, 502, 504, 504, 506, 506, 533, 533, 572, 572, 586, 586, 623, 623, 642, 642]}}, "density_of_states": {"bin_width_cm-1": 40, "percent_of_modes": [0, 1, 2, 5, 6, 9, 9, 6, 6, 0, 9, 20, 14, 6, 4, 3, 1, 0]}, "mean_frequency_cm-1": 382, "mean_frequency_by_element_cm-1": {"Ca": 228, "Nb": 288, "O": 467}, "debye_temperature_of_the_mean_frequency_K": 732, "widest_gap_cm-1": 26, "branch_groups": [{"branches": 36, "range_cm-1": [0, 383], "kinetic_energy_percent": {"Nb": 56, "Ca": 32, "O": 12}}, {"branches": 48, "range_cm-1": [409, 716], "kinetic_energy_percent": {"O": 91}}], "zero_point_energy_meV_per_atom": 71.0, "vibrational_free_energy_meV_per_atom": {"50 K": 71, "100 K": 70, "200 K": 64, "298 K": 52, "600 K": -22, "1000 K": -176}, "vibrational_entropy_J_per_K_mol_atoms": {"50 K": 0.4, "100 K": 2.5, "200 K": 9.1, "298 K": 15.6, "600 K": 30.5, "1000 K": 42.6}, "isochoric_heat_capacity_J_per_K_mol_atoms": {"50 K": 1.3, "100 K": 5.4, "200 K": 14.0, "298 K": 18.6, "600 K": 23.1, "1000 K": 24.2}, "isochoric_specific_heat_at_298_K_J_per_g_K": 0.45, "mean_on_site_force_constant_N_per_m": {"Ca": 136, "Nb": 533, "O": 215}, "rms_displacement_along_one_axis_at_298_K_Å": {"Ca": 0.073, "Nb": 0.047, "O": 0.065}, "rms_displacement_along_one_axis_at_0_K_Å": {"Ca": 0.046, "Nb": 0.028, "O": 0.05}, "rms_displacement_by_axis_at_298_K_Å": {"Ca": {"a": 0.076, "b": 0.06, "c": 0.081}, "Nb": {"a": 0.044, "b": 0.052, "c": 0.046}, "O": {"a": 0.065, "b": 0.064, "c": 0.067}}}, "ground_state": {"method": "r²SCAN", "program": "dft", "energy_above_hull_meV_per_atom": 0, "magnetic_order": "none"}, "notes_on_the_results": {"notes": ["The zone's boundary is listed only where a wave doubles the cell. The softest mode there has 69% of its kinetic energy on Nb and 23% on O, and moves the atoms mostly along c."]}, "run_times": {"this_property": ["r²SCAN single point (28 atoms, 64 k-points): 31 s on 4 vCPUs (AMD EPYC).", "r²SCAN single point, 151 runs: from 14 s (28 atoms, 64 k-points) to 5.9 min (112 atoms, 16 k-points) on 16 vCPUs, summing to 2.3 h.", "r²SCAN DFPT permittivity and Born charges with their ground state (28 atoms, 48 k-points, further k-points of its own for the field's response): 52 s on 16 vCPUs (AMD EPYC).", "phonopy, phonon spectrum and thermal properties from given force constants (28 atoms): 11 s on 4 vCPUs (Intel Xeon).", "phonopy, phonon density of states from given force constants (28 atoms): 3 s on 4 vCPUs (Intel Xeon).", "phonopy, phonon dispersion from given force constants (28 atoms): 2 s on 4 vCPUs (Intel Xeon).", "Together these used 37 vCPU-hours."]}}